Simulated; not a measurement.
{"formula": "RbAlMo2O8", "space_group": "P-3m1", "property": "effective masses", "method": {"name": "r²SCAN without spin–orbit coupling or phonons, as the bare bands' conductivity masses, averaged over each edge's carriers at 300 K", "program": "The DFT code and BoltzTraP2 26.3.1"}, "notes": ["A carrier's mass is the harmonic mean over directions.", "The distance to the next band is the least at one k-point, among the states within 0.1 eV of the edge.", "The remaining notes are on the crystal's structure and ground state.", "In a wide-gap oxide of Ti, V, Nb, Ta, Mo or W, the gap in r²SCAN is typically 0 to 15% below the measured edge of absorption, by our tests."], "caution": "Some of these results are doubtful; see the notes after them.", "values": {"electron_mass_mₑ": 6.0, "electron_masses_by_direction_mₑ": {"in the ab plane": 5.6, "along c": 6.7}, "electron_density_of_states_mass_mₑ": 9.9, "effective_density_of_conduction_states_at_300_K_per_cm3": 7.8e+20, "conduction_bottom_at": "Γ", "distance_to_the_next_conduction_band_eV": 0.0, "hole_mass_mₑ": 3.1, "hole_masses_by_direction_mₑ": {"in the ab plane": 2.1, "along c": 40}, "hole_density_of_states_mass_mₑ": 5.2, "effective_density_of_valence_states_at_300_K_per_cm3": 3e+20, "valence_top_at": "Γ", "distance_to_the_next_valence_band_eV": 0.07}, "structure": {"cell": {"a": 5.567, "c": 7.469}, "sites": [["Rb", "1a", 0, 0, 0], ["Al", "1b", 0, 0, 0.5], ["Mo", "2d", "1/3", "2/3", 0.2776], ["O", "2d", "1/3", "2/3", 0.047], ["O", "6i", 0.1581, 0.8419, 0.3511]], "relaxed_in": "r²SCAN", "starting_structure": "a calculated one from the Materials Project"}, "ground_state": {"method": "r²SCAN", "program": "dft", "energy_above_hull_meV_per_atom": 0, "magnetic_order": "none"}, "notes_on_the_results": {"notes": ["Two bands meet at the conduction bottom, to within 5 meV."], "on_the_method": {"known_error": "We have no test on bands as narrow as its electrons' and holes', whose masses depend strongly on the functional, and whose real carriers often hop as small polarons."}}, "run_times": {"this_property": ["r²SCAN single point with band energies, 2 runs (12 atoms, 48 k-points): 3 s (bands at 2 k-points) and 7 s (bands at 38 k-points) on 4 vCPUs (AMD EPYC).", "r²SCAN single point with band energies, 4 runs (12 atoms, 48 k-points): from 7 s (bands at 99 k-points) to 11 s (bands at 320 k-points) on 16 vCPUs (AMD EPYC), summing to 36 s.", "BoltzTraP2, band interpolation and Boltzmann transport (12 atoms, 9 bands, 330 irreducible k-points): 7 s on 4 vCPUs (Intel Xeon).", "Together these used 11 vCPU-minutes."]}}